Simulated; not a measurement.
{"formula": "TiAs2Te6", "space_group": "C2/m", "property": "electric field gradients and quadrupole couplings", "method": {"name": "r²SCAN+rVV10", "program": "dft", "known_error": "In our tests on 74 crystals, 83 quadrupole couplings of various elements lay typically 10% from the measured ones, and within 25% four times in five, though small ones can be far off."}, "notes": ["The gradients are for atoms at rest. Vzz is the tensor's principal value of largest size. A coupling is the size of eQVzz/h, for the isotope's tabulated quadrupole moment Q (Stone, IAEA, INDC(NDS)-0833, 2021). A site's number counts its element's sites in the structure's order.", "Spin–orbit coupling is left out, which can move the gradients at and beside Te. In our tests it moved some heavy elements' by next to nothing, and Bi's in Bi₂Se₃ by over half."], "caution": "Some of these results are doubtful; see the notes after them.", "values": {"sites": {"Ti": {"Vzz_1e21_V_per_m2": 1.53, "asymmetry": 0.9, "isotope": "49Ti", "quadrupole_coupling_size_MHz": 9.15, "highest_NQR_line_MHz": 1.79}, "As": {"Vzz_1e21_V_per_m2": -4.99, "asymmetry": 0.24, "Vzz_axis": "along b", "isotope": "75As", "quadrupole_coupling_size_MHz": 37.5, "highest_NQR_line_MHz": 18.9}, "Te1": {"Vzz_1e21_V_per_m2": -39.5, "asymmetry": 0.28}, "Te2": {"Vzz_1e21_V_per_m2": -15.3, "asymmetry": 0.88}, "Te3": {"Vzz_1e21_V_per_m2": 18.9, "asymmetry": 0.65}}}, "structure": {"cell": {"a": 14.411, "b": 3.766, "c": 9.519, "beta": 101.78}, "sites": [["Ti", "2a", 0, 0, 0], ["As", "4i", 0.3297, 0, 0.6628], ["Te", "4i", 0.0157, 0, 0.2958], ["Te", "4i", 0.3168, 0, 0.3587], ["Te", "4i", 0.3579, 0, 0.9728]], "relaxed_in": "r²SCAN+rVV10", "starting_structure": "a calculated one from the Alexandria database"}, "ground_state": {"method": "r²SCAN+rVV10", "program": "dft", "energy_above_hull_meV_per_atom": 71, "magnetic_order": "none"}, "notes_on_the_results": {"notes": ["By Löwdin's projections, As's p orbital along the axis of Vzz holds 1.06 electrons, and the two across it 1.00 each on average. These counts move charge from anions to cations, so they compare only between sites with like neighbours, and to about 0.03 electron. In our tests an imbalance of under 0.2 electron followed the gradient poorly.", "At Ti, Te1, Te2 and Te3, a coarser mesh of k-points may change the gradient by up to a quarter, or by 0.04 × 10²¹ V/m² where it is small.", "Where the asymmetry is near 1, Vzz's sign and axis say little."]}, "run_times": {"this_property": ["r²SCAN+rVV10 single point with electric field gradients, 2 runs (9 atoms): 26 s (960 k-points) and 47 s (1,800 k-points) on 16 vCPUs (AMD EPYC).", "r²SCAN+rVV10 single point (9 atoms, 432 k-points): 46 s on 16 vCPUs (Intel Xeon).", "Together these used 32 vCPU-minutes."]}}